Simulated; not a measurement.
{"formula": "Zr2AgIn", "space_group": "I4/mmm", "property": "magnetic moments under pressure", "method": {"name": "r²SCAN, from cells of slightly less and more volume with the shape and atoms relaxed, at 0 K", "program": "dft", "known_error": "In our tests of r²SCAN on three strongly magnetic metals, the net moment's fall with pressure was within 12% of the measured one in two of them, but three times too small in YFe₂, and in 29 crystals whose d ln m/d ln V was 1 or more, another meta-GGA found no magnetic order in half, and typically differed by a factor of two in the rest."}, "caution": "Some of these results are doubtful; see the notes after them.", "values": {"log_moment_slope_with_log_volume": null, "hydrostatic_bulk_modulus_GPa": 91.3}, "structure": {"cell": {"a": 4.428, "c": 8.577}, "sites": [["Zr", "4d", 0, 0.5, 0.25], ["Ag", "2a", 0, 0, 0], ["In", "2b", 0, 0, 0.5]], "relaxed_in": "r²SCAN", "starting_structure": "a calculated one from the Alexandria database"}, "ground_state": {"method": "r²SCAN", "program": "dft", "energy_above_hull_meV_per_atom": 52, "magnetic_order": "antiferromagnetic", "kind_of_order_is_decided_in_this_method": false}, "notes_on_the_results": {"notes": ["With 2% less and more volume (steps of 0.02 in ln V), and the shape and atoms relaxed, in the same magnetic order, the pressure changes by +1.80 and −1.85 GPa, which is a bulk modulus of 91.3 GPa. Each 1% of volume changes a by 0.39% and c by 0.22%.", "The integral of the spin density's size, which is 0.36 μB per atom, changes by −21.33% when squeezed and by +9.74% when stretched. Those make no single slope, as where the spin state changes. The squeezed side alone gives a d ln m/d ln V of 10.66 and the stretched side 4.87, and neither counts as a result.", "Its elastic constants give a hydrostatic bulk modulus of 97.5 GPa instead, so the modulus and any slopes are rough.", "The remaining notes are on the crystal's structure and ground state.", "The magnetic order is undecided, since the lowest states are too close to rank with confidence. DFT often gives a metal weak moments that the real one lacks, so this one's may not be real."]}, "run_times": {"this_property": ["r²SCAN relaxation in a fixed cell, 7 runs (8 atoms, 512 k-points, spin-polarised, 1 step): 11 to 28 s each on 16 vCPUs, summing to 1.7 min."]}}